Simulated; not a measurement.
{"formula": "Pd5Cu3", "space_group": "Cmmm", "property": "optical response and colour of a metal", "method": {"name": "r²SCAN", "program": "dft", "known_error": "In our tests on 21 metals, its reflectance near 633 nm missed the measured one by 4 percentage points in the median, but by 19 to 28 in copper, TiN and AuAl₂, and in an earlier test by 38 in VN."}, "notes": ["The spectrum is that of independent particles, without local fields or spin–orbit coupling. The free electrons' damping isn't calculated, but taken as 0.1 eV. The transitions between bands are smeared by 0.1 eV, and their lifetimes, which would smooth peaks and dips, are left out.", "A reflectance is a flat surface's at normal incidence, and the colour is that of its mirror reflection in daylight. They and ε are means over polarisations. The film is free-standing and has that mean ε, and the sunlight is AM1.5G. The sphere is far smaller than the wavelength, and a value for a range is a mean over photon energy.", "r²SCAN puts the filled d bands of Cu too high, so any transitions from them begin too low, in a true metal by some tenths of an eV.", "The lowest plasmon is taken as the first energy at which ε₁ rises through zero with an ε₂ under 2, or under 5 if that zero is sharp."], "structure": {"cell": {"a": 7.433, "b": 7.705, "c": 3.836}, "sites": [["Pd", "2a", 0, 0, 0], ["Pd", "4e", 0.25, 0.25, 0], ["Pd", "4h", 0.2641, 0, 0.5], ["Cu", "2b", 0.5, 0, 0], ["Cu", "4j", 0, 0.2452, 0.5]], "relaxed_in": "r²SCAN", "starting_structure": "a calculated one from the Open Quantum Materials Database"}, "values": {"unscreened_plasma_energy_of_free_electrons_eV": 5.79, "least_unscreened_plasma_energy_over_polarisations_eV": 5.58, "polarisation_of_plasmon_and_onset": "none, as they are those of the mean ε", "lowest_plasmon_eV": null, "interband_onset_eV": null, "reflectance_percent": {"450 nm": 60, "550 nm": 65, "633 nm": 68, "650 nm": 68}, "permittivity_at_633_nm": {"ε1": -12, "ε2": 18}, "interband_ε2": {"0.5 eV": 54, "0.75 eV": 38, "1 eV": 33, "1.25 eV": 28, "1.5 eV": 24, "2 eV": 17, "3 eV": 9.6, "5 eV": 6.3}, "plasmonic_quality_−ε1/ε2_at_633_nm": 0.68, "colour_CIELAB": {"L*": 84, "a*": 1, "b*": 4, "C*": 4}, "sunlight_absorbed_by_an_opaque_piece_percent": 30, "daylight_through_a_10_nm_film_percent": 26, "width_of_hyperbolic_range_eV": 0.0, "absorption_of_a_small_sphere_in_water_um2_per_um3": {"400 to 700 nm": 19, "700 to 1350 nm": 4.0}, "mean_interband_ε2_from_800_to_2500_nm": 33}, "ground_state": {"method": "r²SCAN", "program": "dft", "energy_above_hull_meV_per_atom": 15, "magnetic_order": "none"}, "notes_on_the_results": {"notes": ["The free electrons' plasma energy is 5.79 eV (5.6 along a, 5.8 along b and 6.0 along c). The mean ε₁ first rises through zero at 7.49 eV, but with an ε₂ of 2.2 that is too damped to count as a plasmon. With such a loss a zero counts only if its width is under a fifth of its energy, and this one's width is 5.06 eV. The mean ε has no plasmon up to 24 eV.", "The mean ε₂ of the transitions between bands is already over 1 at 0.3 eV, the lowest energy that is looked at, so no onset is given.", "At 633 nm, depending on the polarisation, it reflects 66% along a, 69% along b and 68% along c, a contrast of 3 points.", "The absorption of a small sphere of it in water has no strong, clear peak between 0.5 and 5 eV, but rises to 77 μm² per μm³ by 5 eV. The sphere's plasmon needs ε₁ near −3.5 and a small ε₂.", "From 7.43 eV to 7.62 eV, ε₁ is negative for one polarisation and positive for another. But to count as hyperbolic it has to be larger in size than ε₂ in both, and no such range is 0.05 eV wide. Within that stretch it comes nearest at 7.51 eV, where ε is 0.06 + 2.2i along a, −0.10 + 2.2i along b and 0.09 + 2.2i along c."]}, "run_times": {"this_property": ["r²SCAN single point with independent-particle optics (8 atoms, 512 k-points, 136 bands, k·p interpolation between the k-points): 3.0 min on 4 vCPUs (AMD EPYC)."]}}